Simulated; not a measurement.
{"fragment": "CHNC", "formula": "C2HN", "face": "Rh(111)", "about": "Part of a network of reactions for the thermal atomic layer deposition of Rh on itself. The slab was cut from the crystal at rev-vdW-DF2's lattice (a = 3.811 Å), and is 6.6 Å thick, with its lowest 50% of atoms held. In rev-vdW-DF2's tests of this slab with Cl, CO and an adatom, a finer k-mesh than the energies' moved an energy of adsorption by up to 0.01 eV (0.6%), a wider cell (where the site was the same) by 0.04 eV (2.1%), and more held layers by 0.06 eV (3.0%), where the percentages are of those energies' mean size. The clean slab has no moment in rev-vdW-DF2, but r²SCAN+rVV10 has a magnetic state that is 3 meV an atom lower, which isn't used.", "method": "Plane-wave PAW DFT. rev-vdW-DF2 made the structures and vibrations, from starts that learned potentials proposed, and r²SCAN+rVV10, optB88-vdW and RPBE are single points on those structures. optB88-vdW is close kin to rev-vdW-DF2, so their agreement shows little, and RPBE has no dispersion, so it binds large fragments too weakly. A star marks what is adsorbed. Each fragment is alone in its cell on a clean face, where a film that grows is crowded and rough. Energies are electronic, with no zero-point energy unless they say so. The slab is Rh64, with its lowest 32 atoms held, in a cell of 1.01 nm² by 22.5 Å, with a dipole correction. Its k-mesh is 2×2 shifted for structures and 3×3 shifted for energies, which are extrapolated from a Gaussian smearing of 0.2 eV. Each energy had a search for lower electronic states. rev-vdW-DF2's also tested for a magnet, and the other methods have spin only where it found one. Free molecules and solids were relaxed in rev-vdW-DF2 too, in cells and meshes of their own, and each method has one cutoff for them and the slab. Atoms count as bonded within 1.22 times the sum of their covalent radii plus 0.1 Å, and hollows of different stacking aren't told apart. Wavenumbers are with the slab held still, so by the reduced mass the stretch of a bond to one of its atoms is too low, by up to about half where that atom is much the lighter.", "search": "The learned potential PET-MAD relaxed 112 starts, which were made by docking it at random sites. It then tried 64 changes to the lowest. Another learned potential relaxed 144 more starts. DFT relaxed 5 of the proposed structures.", "known_errors": ["Against 9 binding energies of H, O and small molecules on Ru, Rh and Ir, derived from measurements, the mean absolute error was 0.33 eV (29% of the mean size) in rev-vdW-DF2, 0.49 (43%) in r²SCAN+rVV10, 0.33 (29%) in optB88-vdW and 0.29 (25%) in RPBE. In rev-vdW-DF2, all of them were too strong. RPBE's error is mostly that of NH₃ and two alkanes, which it binds too weakly or not at all. In rev-vdW-DF2, 7 differences between them of over 0.2 eV (0.61 on average) were 25% off, and 100% had the right sign. So rev-vdW-DF2 missed our pass mark (0.2 eV and 25%, with differences under 50% off and 85% right in sign). Trends between faces are barely tested. No measured case had a halogen, a precursor or a large ligand, or was on Mo or a compound.", "A random 75 early fragments were searched again, about three times as hard and from another seed. In rev-vdW-DF2 that found a state over 0.1 eV lower (3% of a mean formation energy) in 6 of them, by at most 0.8 eV. The larger ones among them had had about 50 to 65 starts on PET-MAD, where later ones have 112."], "first_starts_that_became_something_else_on_PET-MAD": {"CNC* + H*": 3, "CCHN*": 2}, "formation_energy_eV": {"reaction": "2 CH4(g) + NH3(g) → CHNC* + 5 H2(g)", "rev-vdW-DF2": 3.49, "r²SCAN+rVV10": 3.74, "optB88-vdW": 3.56, "RPBE": 4.55, "range": "1.06 eV, 28% of their mean size (0.25 eV without RPBE)", "signs": "agree"}, "in_rev-vdW-DF2": {"bonded": "C to 3 Rh; N to 1 Rh; C to 2 Rh", "bonds_to_the_slab_Å": {"C1–Rh(s)": [1.95, 1.97, 2.09], "N2–Rh(s)": [2.28], "C3–Rh(s)": [2.0, 2.26]}, "own_bonds_Å": {"C1–N2": 1.35, "N2–C3": 1.37, "C3–H4": 1.1}, "bader_charge_e": -0.51, "bader_charges_e": {"C1": 0.17, "N2": -1.02, "C3": 0.26, "H4": 0.08}, "work_function_eV": {"clean": 5.43, "with_it": 5.38}, "d_band_centre_of_the_bonded_atoms_when_clean_eV": -1.77, "largest_move_of_a_slab_atom_Å": 0.16, "wavenumbers_cm-1": "157 237 304 377 440 490 578 764 1067 1100 1223 2980", "poses_and_their_eV_above_it_on_the_structures_mesh": [["C to 3 Rh; N to 1 Rh; C to 2 Rh", 0.0], ["C to 3 Rh; N to 1 Rh; C to 2 Rh", 0.03], ["C to 3 Rh; C to 1 Rh", 0.06], ["C to 3 Rh; C to 1 Rh", 0.1]], "structure_Å": "C1 0.00 0.00 1.22; N2 -0.36 0.92 2.14; C3 -1.36 1.77 1.75; H4 -1.58 2.55 2.49; Rh(s) -1.32 -0.77 0.01; Rh(s) 1.48 -0.71 0.13; Rh(s) 0.16 1.75 0.08; Rh(s) -2.58 1.63 0.16"}, "run_times": ["a search for a fragment's poses with the learned potential PET-MAD (68 atoms): 371 s on 16 vCPUs (AMD EPYC).", "relaxations with a learned potential, and not DFT (68 atoms): 9 s on one shared H100.", "rev-vdW-DF2 relaxation of a slab, 6 runs (64 to 68 atoms): 27 to 162 s each on 16 vCPUs (AMD EPYC).", "rev-vdW-DF2 single point on a slab, with a search for lower electronic states, 3 runs (64 to 68 atoms): 21 to 294 s each on 16 vCPUs (AMD EPYC).", "r²SCAN+rVV10 single point on a slab, with a search for lower electronic states, 2 runs (64 to 68 atoms): 103 to 172 s each on 16 vCPUs (AMD EPYC).", "optB88-vdW single point on a slab, with a search for lower electronic states, 2 runs (64 to 68 atoms): 43 to 57 s each on 16 vCPUs (AMD EPYC).", "RPBE single point on a slab, with a search for lower electronic states, 2 runs (64 to 68 atoms): 26 to 54 s each on 16 vCPUs (AMD EPYC).", "rev-vdW-DF2 force constants of an adsorbate by finite differences in the DFT code (68 atoms): 408 s on 16 vCPUs (AMD EPYC)."]}